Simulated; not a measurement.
{"formula": "InGaP2", "space_group": "P-4m2", "property": "Seebeck coefficient against doping and temperature", "of": {"carriers": "holes"}, "method": {"name": "Boltzmann equation at a constant relaxation time, on HSE06's bands with spin–orbit coupling, as our own script fitted them to its levels and r²SCAN's", "program": "The DFT code and BoltzTraP2 26.3.1"}, "notes": ["BoltzTraP2 interpolated the bands from 245 k-points that symmetry leaves distinct, and misses further points near the edges by about 1 meV.", "Each mass is that of one parabolic band with as many holes and the same conductivity or Seebeck coefficient.", "The values without an axis are for grains of all orientations side by side.", "While one sign of carrier conducts, the coefficient depends on how the relaxation time changes with energy, and not on its length. The second set of values has scattering in proportion to the density of states, which in doped crystals missed measurements by more, nearly always falling short, and sometimes had the wrong sign.", "Doping only moves the Fermi level in the static crystal's bands, which is crude at 10²¹ per cm³. Phonon drag and polarons are left out, and whether the crystal can be so doped or so heated isn't calculated.", "The remaining notes are on the crystal's structure and ground state.", "The gap in r²SCAN is typically 20 to 30% too narrow, by our tests."], "caution": "Some of these results are doubtful; see the notes after them.", "structure": {"cell": {"a": 4.002, "c": 5.718}, "sites": [["In", "1a", 0, 0, 0], ["Ga", "1c", 0.5, 0.5, 0.5], ["P", "2g", 0, 0.5, 0.2714]], "relaxed_in": "r²SCAN", "starting_structure": "an ordered model of a disordered alloy, made by putting other elements into a structure from the Materials Project or the Crystallography Open Database and relaxing it with the learned potential PET-OMat"}, "values": {"net_doping_per_cm3": [1e+18, 1e+19, 1e+20, 1e+21], "seebeck_coefficient_microvolt_per_K": {"300 K": [452, 267, 123, 44], "600 K": [586, 390, 212, 83], "900 K": [659, 462, 272, 117]}, "seebeck_coefficient_with_scattering_by_density_of_states_microvolt_per_K": {"300 K": [326, 156, 60, 24], "600 K": [472, 281, 126, 46], "900 K": [555, 360, 183, 67]}, "seebeck_coefficient_by_axis_microvolt_per_K": {"a": {"300 K": [450, 266, 120, 44], "600 K": [581, 385, 206, 83], "900 K": [654, 457, 268, 118]}, "c": {"300 K": [458, 272, 131, 43], "600 K": [598, 402, 223, 83], "900 K": [669, 471, 281, 116]}}, "conductivity_over_relaxation_time_1e18_per_ohm_m_s": {"300 K": [0.066, 0.64, 5.9, 52], "600 K": [0.059, 0.58, 5.6, 51], "900 K": [0.055, 0.55, 5.4, 50]}, "conductivity_over_relaxation_time_by_axis_1e18_per_ohm_m_s": {"a": {"300 K": [0.072, 0.7, 6.3, 51], "600 K": [0.062, 0.62, 5.9, 51], "900 K": [0.057, 0.57, 5.6, 50]}, "c": {"300 K": [0.055, 0.54, 5.0, 53], "600 K": [0.052, 0.52, 5.2, 52], "900 K": [0.052, 0.52, 5.2, 51]}}, "undoped_seebeck_coefficient_microvolt_per_K": {"900 K": -494}, "undoped_seebeck_coefficient_with_scattering_by_density_of_states_microvolt_per_K": {"900 K": -932}, "undoped_seebeck_coefficient_by_axis_microvolt_per_K": {"a": {"900 K": -509}, "c": {"900 K": -460}}, "undoped_conductivity_over_relaxation_time_1e18_per_ohm_m_s": {"900 K": 9.4e-05}, "undoped_conductivity_over_relaxation_time_by_axis_1e18_per_ohm_m_s": {"a": {"900 K": 0.0001}, "c": {"900 K": 8.4e-05}}, "undoped_carriers_of_each_sign_per_cm3": {"900 K": 450000000000000.0}, "fermi_level_below_the_valence_band_top_eV": {"300 K": [-0.06, 0.01, 0.1, 0.32], "600 K": [-0.19, -0.07, 0.07, 0.31], "900 K": [-0.36, -0.18, 0.01, 0.3]}, "conductivity_mass_in_electron_masses": {"300 K": [0.42, 0.44, 0.48, 0.54], "600 K": [0.48, 0.48, 0.5, 0.55], "900 K": [0.51, 0.51, 0.52, 0.56]}, "seebeck_mass_in_electron_masses": {"300 K": [0.73, 0.78, 1.0, 1.5], "600 K": [1.0, 1.0, 1.1, 1.5], "900 K": [1.2, 1.2, 1.3, 1.5]}, "highest_power_factor_over_relaxation_time_1e10_W_per_m_K2_s": {"300 K": 11, "600 K": 36, "900 K": 69}, "doping_at_that_power_factor_per_cm3": {"300 K": 6e+20, "600 K": 7e+20, "900 K": 1e+21}, "seebeck_coefficient_at_that_power_factor_microvolt_per_K": {"300 K": 57, "600 K": 97, "900 K": 117}, "with_a_coefficient_of_at_least_100_microvolt_per_K": {"highest_power_factor_over_relaxation_time_1e10_W_per_m_K2_s": {"300 K": 9.5, "600 K": 36}, "doping_at_that_power_factor_per_cm3": {"300 K": 2e+20, "600 K": 7e+20}, "seebeck_coefficient_at_that_power_factor_microvolt_per_K": {"300 K": 101, "600 K": 101}}, "gap_of_these_bands_eV": 1.73}, "ground_state": {"method": "r²SCAN", "program": "dft", "energy_above_hull_meV_per_atom": 29, "magnetic_order": "none"}, "notes_on_the_results": {"notes": ["The bands are r²SCAN's, corrected by a fit to HSE06's own levels at 64 k-points. Near the edges the fit misses a point that is left out of it by about 3 meV, on average.", "The bands have a gap of 1.73 eV, against a gap of 1.33 eV in r²SCAN with spin–orbit coupling.", "Within 0.3 eV of their top, the valence bands have maxima at Γ (one valley), at Γ (one valley, 0.05 eV lower) and at Γ (one valley, 0.25 eV lower).", "The undoped values hang on the gap, and the coefficient above all on the assumption that electrons and holes have the same relaxation time. At 900 K they hold only for a perfect crystal, since a real one's defects can outnumber so few carriers. At 900 K the coefficient can be tens of μV/K off, since the sums count no state over 18 kT from the Fermi level. At 300 and 600 K the gap is too wide for the sums to give them.", "The highest power factor is sought among the dopings of 10¹⁷ to 10²¹ per cm³ that give the coefficient the carriers' own sign, and leave the Fermi level within 0.5 eV of the gap. At 900 K it is still rising at one of those limits. At 300 and 600 K its coefficient is under 100 μV/K in size, so the carriers' own conduction of heat would leave a poor thermoelectric.", "The remaining notes are on the crystal's structure and ground state.", "Another structure of this formula, one from Alexandria in space group I-42d, lies 17 meV per atom below the crystal."], "on_the_method": {"known_error": "In our only tests with gaps over 1 eV in r²SCAN, on three oxides and TiCoSb, whose gaps reach 2.2 eV, it fell short of all 14 measured coefficients, typically by a third."}}, "run_times": {"this_property": ["r²SCAN+SOC single point with band energies, 5 runs (4 atoms, 96 k-points): from 8 s (bands at 4 k-points) to 17 s (bands at 50 k-points) on 4 vCPUs, summing to 57 s.", "r²SCAN+SOC single point with band energies, 2 runs (4 atoms, 96 k-points): 10 s (bands at 108 k-points) and 12 s (bands at 116 k-points) on 16 vCPUs (AMD EPYC).", "Gaussian-process model of a hybrid's correction to the bands, 3 runs: 1 to 2 s each on 4 vCPUs (AMD EPYC), summing to 5 s.", "HSE06+SOC single point with band energies, 2 runs (4 atoms, 72 k-points, light settings): 46 s (bands at 28 k-points) and 49 s (bands at 20 k-points) on 16 vCPUs (AMD EPYC).", "BoltzTraP2, band interpolation and Boltzmann transport (4 atoms, 12 bands, 245 irreducible k-points): 18 s on 4 vCPUs (AMD EPYC).", "BoltzTraP2, band interpolation and search for valleys (4 atoms, 12 bands, 245 irreducible k-points): 17 s on 4 vCPUs (AMD EPYC).", "Together these used 38 vCPU-minutes."]}}